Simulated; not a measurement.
{"formula": "RbSrUO4", "space_group": "I4mm", "property": "refractive index and optical absorption", "method": {"name": "r²SCAN+U by independent particles, moved to HSE06's gap, without excitons, local fields, phonons or spin–orbit coupling", "program": "dft", "known_error": "We have no test on magnets, and in our tests on 54 other crystals with direct gaps over 1.2 eV, it missed the refractive index measured below the gap by 3% on average."}, "notes": ["In a magnet one shift for all transitions is crude, and those within an ion's own shell, which colour many such crystals, are missing. With uranium, spin–orbit coupling could lower the edge by anything from almost nothing to about 1.2 eV, and no value from this spectrum is corrected for that. If p, d or f levels of uranium form a band edge, spin–orbit coupling mixes them, which can brighten a weak or forbidden transition, though not one that parity forbids. r²SCAN+U misplaces the f levels of uranium, so the transitions from or to them are unreliable.", "Spin–orbit coupling, which is left out, splits a partly filled f shell, and may change the gap and this spectrum markedly.", "The onsets share the error of HSE06's gap. We have no test on such magnets, and in our tests on four magnetic dioxides of actinides HSE06 missed the measured gap by 0.3 eV on average.", "The remaining notes are on the crystal's structure and ground state.", "The ground state's moments on uranium are the spins alone, without the orbital moments that spin–orbit coupling brings. The real moments on uranium, and their order, may be quite different, or they may vanish.", "In our tests on UO₂, CeO₂ and CeF₃, the gap in r²SCAN+U was about 1 to 3 eV too narrow (against the measured gaps in Chen and Kaltsoyannis, J. Phys. Chem. C 126, 11426, 2022; Lukens et al., Chemical Science, 2023; and Itoh et al., Journal of Luminescence, 2009).", "With spin–orbit coupling a gap in r²SCAN+U is usually too narrow, so it needn't be nearer the real one than the gap without.", "r²SCAN+U can choose the wrong magnetic order, or give one to a crystal that really has none."], "values": {"refractive_index_at_long_wavelengths": 1.87, "electronic_permittivity": 3.51, "refractive_index_at_589_nm": 1.91, "refractive_index_at_589_nm_by_polarisation": {"across c": 1.88, "along c": 1.97}, "birefringence_at_long_wavelengths": 0.09, "birefringence_at_589_nm": 0.093, "abbe_number": 37, "onset_of_direct_absorption_at_1_per_μm_eV": 5.21, "onset_above_band_gap_eV": 1.52, "onset_of_direct_absorption_at_10_per_μm_eV": 5.62, "direct_absorption_at_589_nm_per_μm": 0, "efficiency_of_an_ideal_solar_cell_0.5_μm_thick_by_direct_absorption_percent": 0.0}, "structure": {"cell": {"a": 4.385, "c": 13.029}, "sites": [["Rb", "2a", 0, 0, 0], ["Sr", "2a", 0, 0, 0.2944], ["U", "2a", 0, 0, 0.6454], ["O", "2a", 0, 0, 0.4863], ["O", "2a", 0, 0, 0.8012], ["O", "4b", 0, 0.5, 0.1631]], "relaxed_in": "r²SCAN+U (U = 1 eV on uranium)", "starting_structure": "a guess, made by putting other elements into a known structure and scaling its cell"}, "ground_state": {"method": "r²SCAN+U", "program": "dft", "energy_above_hull_meV_per_atom": 60, "magnetic_order": "antiferromagnetic"}, "notes_on_the_results": {"notes": ["Every transition is moved up by 1.31 eV, which makes the least direct gap 3.72 eV, as in HSE06. The band gap in HSE06 is 3.69 eV, and without phonons nothing is absorbed between the two.", "The transition across r²SCAN+U's least direct gap is forbidden or nearly so: its Kane energy 2|p|²/m is under 0.01 eV. The first transition at that point whose mean Kane energy is 1 eV or more lies 2.13 eV higher.", "Direct absorption that is under 1 per μm, but can still matter in a thick piece, begins at the least direct gap of 3.72 eV.", "The polarisations' onsets lie close together: their spread, from where one reaches 1 per μm to where all do, is 0.06 eV.", "Up to 11 eV, the mean ε₂, smoothed by 0.1 eV, has peaks of 3.0 at 6.1 eV, 3.2 at 7.1 eV, 5.5 at 8.3 eV and 3.8 at 10.5 eV."]}, "run_times": {"this_property": ["HSE06 single point with band energies, 2 runs (14 atoms, 36 k-points, bands at 3 k-points, spin-polarised): 2.2 to 4.4 min each on 16 vCPUs (Intel Xeon).", "PBEsol+U single point, 2 runs (14 atoms, 3×3×3 k-mesh, spin-polarised): 13 to 15 s each on 4 vCPUs (Intel Xeon).", "PBEsol+U search for the lowest filling of the orbitals (14 atoms, 3×3×3 k-mesh, spin-polarised, light settings): 18 s on 4 vCPUs (Intel Xeon).", "r²SCAN+U single point with independent-particle optics, 2 runs (14 atoms, 144 k-points, spin-polarised): 27 s (1 k-point for the optics, 56 empty bands) and 13 min (84 empty bands, k·p interpolation between the k-points) on 16 vCPUs (Intel Xeon).", "Together these used 5.3 vCPU-hours."]}}